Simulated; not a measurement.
{"formula": "V2O3F3", "space_group": "P1", "property": "magnetic ground state among collinear orders", "method": {"name": "r²SCAN+U (U = 1 eV on V)", "program": "dft", "known_error": "On oxides and halides with a U in our tests, it told rightly whether a magnet has a net moment or is an antiferromagnet in 158 of 184, missed measured ordered moments by 0.3 μB on average, and gave an order to 10 of 11 that really have none. Its competing phases and elements may have used any of our builds. Put on one zero, their energies agreed within 0.13 meV per atom in nine of ten, but about one magnetic run in fifty ended in another state."}, "notes": ["The moments are spins alone, and a site's is that within a sphere whose radius is about 0.4 of its atom's shortest bond.", "A label such as V1 counts that element's sites, in the structure's order.", "A U can give moments to a compound with one d electron that really has none, as it does the metal SrVO₃, and VO₂, whose ions really pair."], "caution": "Some of these results are doubtful; see the notes after them.", "values": {"magnetic_order": "antiferromagnetic", "kind_of_order_is_decided_in_this_method": true, "net_moment_μB_per_formula_unit": 0.0, "site_moments_μB": {"V1": [0.65, -0.65], "V2": [0.76, -0.76], "V3": [0.15, -0.15], "V4": [0.1, -0.1], "V5": [0.74, -0.74], "V6": [0.05, -0.05], "O1": [0.03, -0.03], "O2": [0.09, -0.09], "O3": [0.14, -0.14], "O6": [0.07, -0.07], "O7": [0.11, -0.11], "O8": [0.15, -0.15]}, "list_of_orders": [{"order": "the ground state's order (spins opposed in none of the V2–V5 pairs at 3.52 Å, none at 3.56 Å, all at 3.66 Å, none of the V1–V5 pairs at 5.21 Å and none of the V1–V2 pairs at 6.63 Å)", "energy_meV_per_magnetic_atom": -4.0}, {"order": "spins opposed in none of the V2–V5 pairs at 3.52 Å, none at 3.56 Å, all at 3.66 Å, none of the V1–V5 pairs at 5.21 Å and all of the V1–V2 pairs at 6.63 Å", "energy_meV_per_magnetic_atom": -3.8}, {"order": "spins opposed in none of the V2–V5 pairs at 3.52 Å, none at 3.56 Å, all at 3.66 Å, all of the V1–V5 pairs at 5.21 Å and none of the V1–V2 pairs at 6.63 Å", "energy_meV_per_magnetic_atom": -2.4}, {"order": "parallel spins", "energy_meV_per_magnetic_atom": 0}, {"order": "spins opposed in all of the V2–V5 pairs at 3.52 Å, all at 3.56 Å, all at 3.66 Å, all of the V1–V5 pairs at 5.21 Å and none of the V1–V2 pairs at 6.63 Å", "energy_meV_per_magnetic_atom": 29}]}, "structure": {"cell": {"a": 5.136, "b": 5.149, "c": 12.958, "alpha": 89.13, "beta": 89.32, "gamma": 60.34}, "sites": [["V", "1a", 0, 0, 0], ["V", "1a", 0.0131, 0.9736, 0.5115], ["V", "1a", 0.3123, 0.3375, 0.8409], ["V", "1a", 0.4113, 0.3154, 0.3389], ["V", "1a", 0.6719, 0.6546, 0.6654], ["V", "1a", 0.723, 0.6787, 0.1762], ["O", "1a", 0.0484, 0.5409, 0.7599], ["O", "1a", 0.1428, 0.2282, 0.9272], ["O", "1a", 0.3833, 0.7388, 0.5923], ["O", "1a", 0.4538, 0.5311, 0.2564], ["O", "1a", 0.6006, 0.9645, 0.2567], ["O", "1a", 0.6973, 0.2147, 0.4189], ["O", "1a", 0.7212, 0.0711, 0.9272], ["O", "1a", 0.8149, 0.8816, 0.5907], ["O", "1a", 0.9452, 0.7305, 0.0968], ["F", "1a", 0.0202, 0.3947, 0.2618], ["F", "1a", 0.1168, 0.6284, 0.4223], ["F", "1a", 0.2706, 0.0569, 0.4228], ["F", "1a", 0.2995, 0.6462, 0.9212], ["F", "1a", 0.3893, 0.8583, 0.0908], ["F", "1a", 0.4666, 0.9729, 0.765], ["F", "1a", 0.6256, 0.3854, 0.7598], ["F", "1a", 0.804, 0.3021, 0.0998], ["F", "1a", 0.9623, 0.3122, 0.5896]], "relaxed_in": "r²SCAN+U (U = 1 eV on V)", "starting_structure": "a calculated one from the Materials Project"}, "ground_state": {"method": "r²SCAN+U", "program": "dft", "energy_above_hull_meV_per_atom": 13}, "notes_on_the_results": {"notes": ["By their coarse meshes of k-points, the list's energies can be several meV off.", "Another structure of this formula, one built by analogy in space group P-1, is large and not calculated here, and lies about 7 meV per atom below the crystal by learned potentials' estimate. The estimate rests on a structure that a learned potential relaxed, and DFT didn't.", "Spins are parallel out to 3.56 Å, and opposed in all of the V2–V5 pairs at 3.66 Å and in half of the V1–V1 pairs at 5.14 Å. That leaves out the V atoms with smaller moments. The pairs that O or F bridges at over 140° are V–O–V at 3.52 to 3.66 Å (156 to 163°), all parallel; V–F–V at 3.66 Å (143°) and 3.83 Å (164°), all opposed; and V–F–V at 3.74 Å (142°), all parallel.", "This is the lowest state found from 33 collinear starts. The list's distances and energies, per magnetic atom, are from rougher runs with fewer k-points, on the structure relaxed from parallel spins. With the full k-points, and relaxed only where that promised a gain, this state lies 4.0 meV per magnetic atom below parallel spins. Relaxing this order promised next to no gain, so its structure is the one to which the parallel start relaxed. The list leaves out further states, from −2.1 up. The atoms that count as magnetic here are half of the V.", "The electrons with a U may settle in several states, and this is the lowest that a search found in this cell."]}}